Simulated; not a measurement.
{"property": "capture of carriers at a defect's level", "host": "Hf₀.₅Zr₀.₅O₂ in hafnia's polar orthorhombic form, with Hf and Zr in alternate (001) planes", "formula": "HfZrO4", "space_group": "Pc", "defect": "C on a site of O next to Sr on a site of Hf", "symbol": "C_O–Sr_Hf", "level": "(+2/+1)", "lies_on": "site 3 of O's 4 kinds (2 Hf and 2 Zr at a mean 2.19 Å in the crystal)", "method": "Every value is calculated by DFT, and not measured, in our plane-wave PAW DFT code. Each is under its method's name: the screened hybrid HSE06; DD-r²SCAN, which is r²SCAN with a share of 1/ε∞ = 0.205 of unscreened exact exchange; the middle-range hybrid HISS; or plain r²SCAN, whose gap is too narrow. The cell has 144 sites, on r²SCAN's lattice, with one mean-value k-point and smooth cutoffs centred on 510 eV (HSE06 and HISS) and 540 eV (DD-r²SCAN and r²SCAN). Each charge's start came from a search of many sites, shapes and spins in r²SCAN and HSE06, on an earlier build. HSE06 relaxed those starts. To find two states that a downhill path joins, one charge's structure is then given the other charge and relaxed. Each method relaxed both states at those spins, and followed each along the line through the minima, with closed shells kept unpolarised. Lower electronic states were searched for at both minima's structures, and not at the other points. The points take a looser SCF tolerance than the default, which moved a test's energy by under 0.2 meV. Where the carrier leaves its orbital on the defect, the difference of the two curves is extended as a straight line. Levels have Kumagai and Oba's correction (Phys. Rev. B 89, 195205), and count from that method's own band edges. The ions beyond the cell are added, as a second vibration that a point charge displaces, to the relaxation energies, Huang–Rhys factors, light, barriers and cross-sections. Cross-sections follow Alkauskas, Yan and Van de Walle (Phys. Rev. B 90, 075202), on each method's anharmonic curves. All take HSE06's electron–phonon coupling with the bands within 26 meV of the edge, uncorrected for the cell's charge, and a point charge's Sommerfeld factor at HSE06's harmonic mean mass. That analysis is by our own code. There is no spin–orbit coupling, dispersion term, vibrational entropy or narrowing of the gap by vibrations.", "lab_check": {"result": "This kind missed most of the marks that were set before it was compared with measurements. Only its levels passed. The figures are HSE06's, mostly for Si, Ge and GaN, and no gate oxide or silicon nitride was checked.", "levels": "Passed in HSE06 and DD-r²SCAN, and missed in the other two. 55 of 57 were found, and missed by 0.13 eV on average (10% of the gap), and by up to 0.67. DD-r²SCAN's missed by 0.13, HISS's by 0.18 and r²SCAN's by 0.28. Differences within a host missed by 0.14 eV, which is 90% of their mean size, though those over 0.2 eV had the right sign in 93% of pairs. The only three in oxides (Ga₂O₃ and ZnO) were all about 0.4 eV too shallow (34 to 71% of their depth). HSE06's gaps of GaN and AlN are 8% too narrow, and the other hybrids' 5 to 16% too wide. Oxides' gaps may be further off.", "relaxation_energies": "Missed. 20 were too large by 0.17 eV on average (53% of the measured mean), as an offset and not a factor, and the other hybrids' were larger still. In GaN about 0.07 eV of that comes from how the measured ones are defined. Changes within a host were good to 28%, and those over 0.1 eV had the right sign in 96% of pairs. Ten phonon energies were 37% too low, largely as they leave out the ions beyond the cell.", "light": "Missed. All 16 energies were too low, by 0.45 eV on average (17%; DD-r²SCAN's missed by 12% and HISS's by 11%) and by up to 1.3 in ZnO, though changes over 0.2 eV within a host all had the right sign. Ten widths in GaN were within 11% on average, but their order was unreliable.", "cross_sections": "Missed badly. 30 of 44 got a value. The 16 that release under three times their relaxation energy were off by a median factor of 10, and by up to 10⁵. The other 14 were off by a median factor of about 6,000, and by up to 10¹⁰ or more, nearly all too low, as were all 7 at attractive centres.", "barriers": "Missed. The cross-sections' own had a value for only 11, which missed by 0.02 eV on average, or as much as their size. Of the 16 classical barriers on the curves, 8 were under 0.1 eV, and the rest were 0.12 to 2.3 eV. So a high barrier or a small cross-section here doesn't show that the real capture is slow."}, "known_error": "A random sample, of 69 levels of 25 defects, was repeated in HSE06 in a cell about twice as large, at one k-point. In gaps over 2 eV the levels moved by 0.3% of the gap on average, the relaxation energies by 1.5% of their mean and the barriers by 5% of theirs. In narrower gaps those were 1.3%, 7% and 27%, the last mostly in a few cases. Cross-sections typically moved under twofold, but at worst by over 10⁵ (in Ge). By the later, fuller set of those repeats, about one in nine distances between the minima, and one in seven Huang–Rhys factors, moved by 10% or more. Searching 26 crossings in all coordinates changed their barriers by about 20% of their mean, and lowered 5 by over 0.1 eV. In a small cell, VASP's HSE06 repeated 172 sums of the two relaxation energies to 0.3% of their mean in the wider gaps, and to 0.5% in the narrower. In one more it ended in another electronic state, and was 55% higher. A barrier that rests on an extended curve is rough. Searching 61 defects again, with three times the random moves, found a lower state at 7 of their 183 stable charges (4%).", "definitions": "Q is the mass-weighted distance along the straight line from the higher charge's minimum (x = 0) to the lower's (x = 1). A charge's relaxation energy is its energy at the other's structure above its own minimum. Its phonon energy is from the cell's curvature along Q about that minimum, and its Huang–Rhys factor counts the phonons in its relaxation. A barrier on the curves is the least classical energy at which the two states meet, with the carrier at its band's edge. Tunnelling or a crossing off the line can make a real activation energy far lower, and a repulsive centre's field adds to it. Marcus's is (released − λ)²/4λ, for the mean relaxation energy λ, where the two are within twofold. A capture is inverted if it releases more than the final charge's relaxation energy. Light's energies are vertical ones, between the level and that band's edge. They're given where they lie in the gap and both charges keep the carrier on the defect, and don't show that it glows. A width is at half height, for a Gaussian. It takes one vibration along the line for all those in the cell, and so is narrower than they would give wherever soft and stiff ones both take part. A cross-section is for direct capture by many phonons alone, into one final structure, and is the coefficient over √(3kT/m), with the density-of-states mass. It leaves out capture through excited or hydrogen-like states, other vibrations, Auger capture and light, so a real one can be far larger. The carrier is taken to be in its band, though many oxides trap holes by themselves. A host's atom between the sites, with an empty site beside it, has sometimes just swung aside by about 1 Å, with its bonds whole. A small v is a vacancy.", "notes_with_values_in_HSE06_unless_they_name_another_method": ["In this host HSE06 traps a hole with no defect, about 0.35 eV from its band's edge. So a defect binds one only by as much as its level is deeper than that.", "Some of these results are doubtful; see the notes after them."], "band_gap_eV": {"HSE06": 5.62, "DD-r²SCAN": 6.33, "HISS": 6.49, "r²SCAN": 4.47}, "level_above_valence_band_eV": {"HSE06": 4.69, "DD-r²SCAN": 5.06, "HISS": 5.41, "r²SCAN": 3.82}, "distance_between_the_minima_u½Å": {"HSE06": 2.61, "DD-r²SCAN": 2.68, "HISS": 2.63, "r²SCAN": 2.54}, "longest_move_of_an_atom_Å": {"HSE06": 0.25, "DD-r²SCAN": 0.25, "HISS": 0.25, "r²SCAN": 0.23}, "part_of_each_relaxation_energy_from_ions_beyond_the_cell_eV": 0.29, "states": [{"charge": 2, "net_spin_μB": 0, "structure_in_HSE06": "One O lies between the sites, with 1 C at 1.40 Å, 1 Hf at 2.10 Å, 3 O at 2.26 to 2.66 Å, 1 Sr at 2.43 Å and 1 Zr at 2.55 Å. One C lies between the sites, with 3 O at 1.40 to 1.46 Å, 1 Zr at 2.26 Å and 2 Hf at 2.55 to 2.73 Å. One Sr lies on a 7-fold site of Hf, with 7 O at 2.23 to 2.78 Å. A 4-fold site of O is empty, 1.08 Å from the O, 2.47 Å from the C and 2.36 Å from the Sr. A 4-fold site of O is empty, 1.82 Å from the O, 1.53 Å from the C and 2.42 Å from the Sr. The two empty sites are 2.53 Å apart. Of the host's other atoms, these have drawn together: Zr–O from 3.23 to 2.37 Å.", "relaxation_energy_eV": {"HSE06": 1.2, "DD-r²SCAN": 1.27, "HISS": 1.3, "r²SCAN": 1.1}, "phonon_energy_meV": {"HSE06": 33, "DD-r²SCAN": 33, "HISS": 35, "r²SCAN": 32}, "Huang_Rhys_factor": {"HSE06": 31.0, "DD-r²SCAN": 33.0, "HISS": 33.0, "r²SCAN": 29.0}}, {"charge": 1, "net_spin_μB": 1, "structure_in_HSE06": "One O lies between the sites, with 1 C at 1.39 Å, 1 Hf at 2.17 Å, 4 O at 2.25 to 2.77 Å, 1 Sr at 2.44 Å and 1 Zr at 2.47 Å. One C lies between the sites, with 3 O at 1.39 to 1.46 Å, 1 Zr at 2.30 Å and 2 Hf at 2.58 to 2.74 Å. One Sr lies on a 7-fold site of Hf, with 7 O at 2.23 to 2.84 Å. A 4-fold site of O is empty, 1.02 Å from the O, 2.41 Å from the C and 2.33 Å from the Sr. A 4-fold site of O is empty, 1.90 Å from the O, 1.53 Å from the C and 2.37 Å from the Sr. The two empty sites are 2.53 Å apart. Of the host's other atoms, these have drawn together: Zr–O from 3.23 to 2.42 Å.", "relaxation_is_a_rough_one_from_an_extended_curve_in": "HSE06, DD-r²SCAN, HISS and r²SCAN", "relaxation_energy_eV": {"HSE06": 0.96, "DD-r²SCAN": 1.06, "HISS": 1.11, "r²SCAN": 0.92}, "phonon_energy_meV": {"HSE06": 33, "DD-r²SCAN": 34, "HISS": 35, "r²SCAN": 31}, "Huang_Rhys_factor": {"HSE06": 24.0, "DD-r²SCAN": 26.0, "HISS": 27.0, "r²SCAN": 24.0}}], "electron_capture": {"reaction": "C_O–Sr_Hf(+2) + e⁻ → C_O–Sr_Hf(+1)", "centre": "attractive", "energy_released_eV": {"HSE06": 0.93, "DD-r²SCAN": 1.27, "HISS": 1.09, "r²SCAN": 0.65}, "barrier_rests_on_an_extended_curve_in": "HSE06, DD-r²SCAN, HISS and r²SCAN", "barrier_on_the_curves_eV": {"HSE06": 0.0, "DD-r²SCAN": 0.01, "HISS": 0.0, "r²SCAN": 0.02}, "Marcus's_barrier_eV": {"HSE06": 0.01, "DD-r²SCAN": 0.0, "HISS": 0.0, "r²SCAN": 0.03}, "absorbed_light_that_frees_the_carrier_eV": {"HSE06": 2.12, "DD-r²SCAN": 2.54, "HISS": 2.39, "r²SCAN": 1.75}, "doubts_on_the_cross_section": "A value over 2.4e-14 cm² passes what s-wave scattering allows at 300 K, so it only shows that the capture is very fast.", "direct_multiphonon_cross_section_at_300_K_cm²": {"HSE06": 4.6e-13, "DD-r²SCAN": 3.5e-13, "HISS": 4.3e-13, "r²SCAN": 1.9e-13}, "its_range_among_the_hybrids_in_decades": 0.1, "in_HSE06": {"coupling_eV_per_u½Å": 0.035, "coupling_taken_at": "C_O–Sr_Hf(+1)", "Sommerfeld_factor_at_300_K": 18.0, "coefficient_at_300_K_cm³_per_s": 4e-06, "cross_section_cm²": {"150 K": 1e-12, "450 K": 2.7e-13}, "its_activation_energy_near_300_K_eV": -0.03}}, "hole_capture": {"reaction": "C_O–Sr_Hf(+1) + h⁺ → C_O–Sr_Hf(+2)", "centre": "repulsive", "energy_released_eV": {"HSE06": 4.69, "DD-r²SCAN": 5.06, "HISS": 5.41, "r²SCAN": 3.82}, "barrier_on_the_curves_eV": {"HSE06": "over 2.5", "DD-r²SCAN": "over 2.5", "HISS": "over 2.5"}, "Marcus's_barrier_eV": {"HSE06": "over 2.5", "DD-r²SCAN": "over 2.5", "HISS": "over 2.5", "r²SCAN": 1.95}, "emitted_light_eV": {"HSE06": 3.49, "DD-r²SCAN": 3.79, "HISS": 4.1, "r²SCAN": 2.71}, "its_width_at_0_K_eV": {"HSE06": 0.55, "DD-r²SCAN": 0.57, "HISS": 0.58, "r²SCAN": 0.54}, "doubts_on_the_cross_section": "In HSE06 the capture releases over three times its relaxation energy, where one vibration gives far too little, and other routes usually take over.", "direct_multiphonon_cross_section_at_300_K_cm²": {"HSE06": "under 1e-24", "DD-r²SCAN": "under 1e-24", "HISS": "under 1e-24", "r²SCAN": "under 1e-24"}, "in_HSE06": {"coupling_eV_per_u½Å": 0.0058, "coupling_taken_at": "C_O–Sr_Hf(+1)", "Sommerfeld_factor_at_300_K": 0.016}}, "agreement_between_methods": {"the_level_lies": {"in the gap's upper half": "HSE06, DD-r²SCAN, HISS and r²SCAN"}, "the_lower_barrier_on_the_curves_is": {"the electron's": "HSE06, DD-r²SCAN, HISS and r²SCAN"}, "the_electron's_capture_is": {"not inverted": "HSE06, HISS and r²SCAN", "inverted": "DD-r²SCAN"}, "the_hole's_capture_is": {"inverted": "HSE06, DD-r²SCAN, HISS and r²SCAN"}, "range_of_λ_among_the_hybrids_as_percent_of_its_mean": 11}, "atoms_in_HSE06": {"orbital_that_takes_the_carrier": "By Löwdin's projections at x = 0.5 and one k-point, which can make like atoms differ, it has 40% on Zr6 (mostly d), 25% on Hf1 (mostly d) and 6% on Zr5 (mostly d), and 10% on the half of the atoms that is furthest from the defect.", "bonds_and_near_distances_that_change_most_Å_from_+2_to_+1": ["Zr4–O9 2.479 → 2.232", "Hf1–Zr6 3.20 → 3.01", "Zr6–O9 2.203 → 2.292", "Zr6–O13 2.082 → 2.163", "Zr2–O1 2.548 → 2.468", "Zr6–O12 2.103 → 2.181", "Hf1–O1 2.097 → 2.166"], "columns": "atom | place at x = 0, in Å from the defect's middle | move to x = 1, in Å | moments at x = 0 and 1, in μB | Bader charges likewise", "nearest_atoms": ["O1 | 0.18 -0.54 0.46 | 0.02 -0.03 0.08 | 0.00 0.01 | -1.30 -1.31", "C1 | -0.15 -1.26 -0.68 | 0.04 0.02 0.06 | 0.00 0.01 | 1.02 1.00", "Sr1 | -0.87 1.63 0.18 | 0.02 -0.03 -0.02 | 0.00 0.00 | 1.61 1.60", "O2 | -1.40 -1.92 -0.57 | 0.02 0.02 0.02 | 0.00 0.00 | -1.28 -1.28", "O3 | 0.82 -2.35 -0.70 | 0.01 0.01 0.04 | 0.00 0.01 | -1.27 -1.28", "Hf1 | 2.22 -0.94 0.18 | 0.09 0.00 0.03 | 0.00 0.27 | 2.72 2.51", "O4 | -1.82 3.29 -0.96 | 0.03 0.02 0.03 | 0.00 0.00 | -1.35 -1.35", "Zr1 | -1.16 -0.92 -2.68 | 0.02 0.00 0.03 | 0.00 0.00 | 2.61 2.61", "O5 | -2.27 0.29 1.43 | 0.00 0.01 0.00 | 0.00 0.00 | -1.36 -1.36", "O6 | 0.39 0.12 3.60 | -0.01 -0.01 0.01 | 0.00 0.00 | -1.41 -1.41", "O7 | 1.10 2.49 -0.84 | 0.02 0.00 0.01 | 0.00 0.00 | -1.36 -1.36", "Zr2 | -1.14 -1.01 2.59 | 0.01 0.00 -0.01 | 0.00 0.00 | 2.74 2.74", "Zr3 | 1.63 1.58 -2.56 | 0.01 -0.01 0.01 | 0.00 0.00 | 2.70 2.69", "O8 | 0.00 2.47 2.25 | -0.01 -0.01 -0.01 | 0.00 0.00 | -1.36 -1.36", "O9 | 3.17 0.46 1.35 | -0.17 0.18 0.03 | 0.00 0.04 | -1.39 -1.42", "Zr4 | 1.81 1.79 2.94 | 0.01 -0.01 -0.05 | 0.00 0.01 | 2.71 2.72", "O10 | 2.47 -1.93 1.91 | -0.10 0.02 0.09 | 0.00 0.03 | -1.36 -1.37", "O11 | 3.63 -2.00 -0.72 | -0.03 -0.07 -0.10 | 0.00 0.03 | -1.36 -1.38", "Zr5 | 1.56 -3.63 2.59 | -0.01 -0.01 0.02 | 0.00 0.03 | 2.75 2.73", "Zr6 | 4.28 -0.95 2.63 | -0.08 0.02 -0.08 | 0.00 0.38 | 2.74 2.46", "O12 | 3.65 -1.94 4.37 | -0.01 -0.01 0.01 | 0.00 0.01 | -1.36 -1.36", "O13 | 5.63 0.10 3.83 | 0.01 0.00 -0.02 | 0.00 0.01 | -1.38 -1.39"]}, "curves_in_HSE06": {"columns": "x | Q in u½Å | the cell's energy in eV above its own minimum, of C_O–Sr_Hf(+2) | of C_O–Sr_Hf(+1). Brackets mark a point that the curve leaves out, as one charge's electrons are changing their state there or before it, and a dash one that wasn't obtained.", "points": ["-1.71 | -4.47 | 2.606 | –", "-1.26 | -3.29 | 1.403 | –", "-0.83 | -2.16 | 0.600 | –", "-0.40 | -1.03 | 0.138 | (0.760)", "0.00 | 0.00 | 0.000 | (0.599)", "0.25 | 0.65 | 0.055 | 0.401", "0.50 | 1.31 | 0.224 | 0.197", "0.75 | 1.96 | 0.507 | 0.053", "1.00 | 2.61 | 0.910 | 0.000", "1.41 | 3.69 | 1.851 | 0.167", "1.77 | 4.63 | 2.973 | 0.622", "2.13 | 5.57 | 4.409 | 1.420", "2.50 | 6.52 | 6.203 | 2.623"]}, "host_crystal": {"primitive_cell_Å": ["0.0000 5.0511 0.0000", "-0.0077 0.0000 5.0781", "5.2654 0.0000 -0.0080"], "supercell_matrix": [[-2, 1, -1], [1, -2, -1], [-1, -2, 1]], "nearest_image_Å": 12.5, "means_over_directions_in_r²SCAN": {"optical_permittivity": 4.88, "static_permittivity": 23.6, "mean_longitudinal_optical_phonon_meV": 83}, "masses_of_one_band_and_valley_in_HSE06": {"electron": {"density_of_states": 1.8, "harmonic_mean": 1.8}, "hole": {"density_of_states": 2.5, "harmonic_mean": 1.7}}}, "notes_on_the_results": {"notes_with_values_in_HSE06_unless_they_name_another_method": ["In C_O–Sr_Hf(+2), C has left its site.", "This C_O–Sr_Hf(+1) lies 1.59 eV above the lowest that was found at that charge, and so is metastable. The level between the two charges' lowest states is at 3.10 eV from the valence band's edge.", "In C_O–Sr_Hf(+1), C has left its site.", "C_O–Sr_Hf(+1) is never the lowest charge (a negative U), by at least 0.07 eV: +2 and 0 are equal at 3.03 eV from the valence band's edge, though their lowest states and its own aren't all on one kind of site."]}, "run_times": ["HSE06 relaxation and search for lower electronic states in our DFT code, 4 runs (144 atoms): 29 to 50 s each on one H100.", "HSE06 in our DFT code: both charges' relaxations, the points of both curves, and the searches for lower electronic states (144 atoms): 210 s on one H100.", "HSE06 relaxation of the perfect supercell, and band edges in the primitive cell, in our DFT code (144 atoms): 24 s on one H200.", "HSE06 electron–phonon couplings with the band edges in our DFT code (144 atoms): 148 s on one H100.", "DD-r²SCAN in our DFT code: both charges' relaxations, the points of both curves, and the searches for lower electronic states (144 atoms): 281 s on one H100.", "DD-r²SCAN relaxation of the perfect supercell, and band edges in the primitive cell, in our DFT code (144 atoms): 24 s on one H200.", "HISS in our DFT code: both charges' relaxations, the points of both curves, and the searches for lower electronic states (144 atoms): 297 s on one H100.", "HISS relaxation of the perfect supercell, and band edges in the primitive cell, in our DFT code (144 atoms): 34 s on one H200.", "r²SCAN in our DFT code: both charges' relaxations, the points of both curves, and the searches for lower electronic states (144 atoms): 1,028 s on 32 vCPUs (AMD EPYC 9755).", "r²SCAN relaxation of the perfect supercell, and band edges in the primitive cell, in our DFT code (144 atoms): 17 s on 32 vCPUs (AMD EPYC)."]}